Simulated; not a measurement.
{"formula": "Pd8In2Bi", "space_group": "P4/mmm", "property": "optical response and colour of a metal", "method": {"name": "r²SCAN", "program": "dft", "known_error": "In our tests on 21 metals, its reflectance near 633 nm missed the measured one by 4 percentage points in the median, but by 19 to 28 in copper, TiN and AuAl₂, and in an earlier test by 38 in VN."}, "notes": ["The spectrum is that of independent particles, without local fields or spin–orbit coupling. The free electrons' damping isn't calculated, but taken as 0.1 eV. The transitions between bands are smeared by 0.1 eV, and their lifetimes, which would smooth peaks and dips, are left out.", "A reflectance is a flat surface's at normal incidence, and the colour is that of its mirror reflection in daylight. They and ε are means over polarisations. The film is free-standing and has that mean ε, and the sunlight is AM1.5G. The sphere is far smaller than the wavelength, and a value for a range is a mean over photon energy.", "The lowest plasmon is taken as the first energy at which ε₁ rises through zero with an ε₂ under 2, or under 5 if that zero is sharp."], "structure": {"cell": {"a": 4.029, "c": 11.66}, "sites": [["Pd", "2e", 0, 0.5, 0.5], ["Pd", "2g", 0, 0, 0.3301], ["Pd", "4i", 0, 0.5, 0.1614], ["In", "2h", 0.5, 0.5, 0.3312], ["Bi", "1a", 0, 0, 0]], "relaxed_in": "r²SCAN", "starting_structure": "a calculated one, made by putting other elements into a structure from the Materials Project or the Crystallography Open Database and relaxing it with the learned potential PET-OMat"}, "values": {"unscreened_plasma_energy_of_free_electrons_eV": 4.19, "polarisation_of_plasmon_and_onset": "none, as they are those of the mean ε", "lowest_plasmon_eV": null, "interband_onset_eV": null, "reflectance_percent": {"450 nm": 59, "550 nm": 66, "633 nm": 67, "650 nm": 67}, "permittivity_at_633_nm": {"ε1": -11, "ε2": 23}, "interband_ε2": {"0.5 eV": 32, "0.75 eV": 38, "1 eV": 56, "1.25 eV": 49, "1.5 eV": 38, "2 eV": 22, "3 eV": 9.9, "5 eV": 5.4}, "plasmonic_quality_−ε1/ε2_at_633_nm": 0.5, "colour_CIELAB": {"L*": 85, "a*": -1, "b*": 5, "C*": 5}, "sunlight_absorbed_by_an_opaque_piece_percent": 35, "daylight_through_a_10_nm_film_percent": 22, "width_of_hyperbolic_range_eV": 0.0, "absorption_of_a_small_sphere_in_water_um2_per_um3": {"400 to 700 nm": 18, "700 to 1350 nm": 3.3}, "mean_interband_ε2_from_800_to_2500_nm": 44}, "ground_state": {"method": "r²SCAN", "program": "dft", "energy_above_hull_meV_per_atom": 13, "magnetic_order": "none"}, "notes_on_the_results": {"notes": ["The mean ε₁ first rises through zero at 0.62 eV, but with an ε₂ of 41 that is too damped to count as a plasmon. The mean ε has no plasmon up to 24 eV.", "Up to 8 eV, the mean ε₂ of the transitions between bands has a local peak of 60 at 1.1 eV. It is already over 1 at 0.3 eV, the lowest energy that is looked at, so no onset is given.", "The absorption of a small sphere of it in water has no strong, clear peak between 0.5 and 5 eV, but rises to 79 μm² per μm³ by 5 eV. The sphere's plasmon needs ε₁ near −3.5 and a small ε₂.", "From 7.44 eV to 8 eV, the highest that is looked at, ε₁ is negative for one polarisation and positive for another, and that is the widest of several such stretches. But to count as hyperbolic it has to be larger in size than ε₂ in both, and no such range is 0.05 eV wide. Within that stretch it comes nearest at 7.81 eV, where ε is 0.29 + 3.0i across c and −0.31 + 3.2i along c."]}, "run_times": {"this_property": ["r²SCAN single point with independent-particle optics (11 atoms, 324 k-points, 162-point k-mesh for the optics, 190 bands, k·p interpolation between the k-points): 2.8 min on 4 vCPUs (AMD EPYC)."]}}